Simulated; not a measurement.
{"formula": "RbCmS4", "space_group": "P4/nbm", "property": "relaxed structure and formation energy", "method": {"name": "r²SCAN+rVV10", "program": "dft", "known_error": "On compounds of Pa to Cm in our tests, with or without rVV10, it missed over 50 measured formation enthalpies by 0.07 to 0.08 eV per atom and 147 volumes by 2.2% on average."}, "notes": ["DFT took every step of the relaxation. No distortion of lower symmetry was looked for, except any that an order of spins or orbitals brings, so the crystal may be unstable against one.", "The values with spin–orbit coupling rest on a further run, with no atom moved and the spins started along c. All the others leave it out. With Pa to Cm we haven't tested the coupling's effect on the formation energy against measurement, and it can differ much between functionals and between programs.", "The hull is built from a list of measured and predicted phases of these elements, in the same method. Most of those were relaxed by a learned potential and then loosely by DFT, which in a few left the potential's cell as it was.", "In our tests the cohesive energies of Th to Cm missed by up to 1 eV per atom.", "The density takes Cm's mass number as 247.", "Our list of phases has no other structure of this formula, so none was compared.", "Nearly all the compounds of Cm from which the hull is built are copies of like elements' compounds, so a missing competing phase is likelier than usual.", "Curium has no stable isotope, so this crystal is radioactive.", "The gap in r²SCAN+rVV10 is typically 20 to 30% too narrow, by our tests.", "r²SCAN+rVV10 can choose the wrong magnetic order, or give one to a crystal that really has none."], "structure": {"origin_choice": 2, "cell": {"a": 5.997, "c": 8.214}, "sites": [["Rb", "2a", 0.25, 0.25, 0], ["Cm", "2b", 0.25, 0.25, 0.5], ["S", "8m", 0.1259, 0.8741, 0.2985]], "relaxed_in": "r²SCAN+rVV10", "before_relaxation": {"source": "a guess, made by putting other elements into another crystal's structure, with its cell estimated from like compounds, by learned potentials and a fit to DFT's volumes", "space_group": "P4/nbm", "origin_choice": 2, "cell": {"a": 6.022, "c": 8.304}, "sites": [["Rb", "2a", 0.25, 0.25, 0], ["Cm", "2b", 0.25, 0.25, 0.5], ["S", "8m", 0.1265, 0.8735, 0.3017]]}}, "values": {"formation_energy_eV_per_atom": -1.397, "energy_above_hull_meV_per_atom": 2, "cohesive_energy_eV_per_atom": 4.28, "band_gap_eV": 1.45, "gap_is_direct": false, "least_direct_gap_eV": 2.02, "density_g_per_cm3": 5.18, "volume_Å3_per_atom": 24.62, "magnetic_order": "antiferromagnetic", "kind_of_order_is_decided_in_this_method": true, "net_moment_μB_per_formula_unit": 0.0, "formation_energy_with_spin_orbit_eV_per_atom": -1.387, "band_gap_with_spin_orbit_eV": 1.41, "dimensions_of_bonding": 3, "is_polar": false, "nearest_neighbours_Å": {"S–S": 2.1, "Cm–S": 2.89, "Rb–S": 3.41}, "neighbours": {"Rb": "8 S at 3.41 Å", "Cm": "8 S at 2.89 Å [CmS₈ square antiprism]", "S": "1 S at 2.10 Å, 2 Cm at 2.89 Å and 2 Rb at 3.41 Å"}, "lowest_mixture_of_other_formulas": [{"formula": "Rb2S5", "space_group": "P2_12_12_1", "share_of_atoms": 0.486, "formation_energy_eV_per_atom": -0.74, "structure_is_from": "the Materials Project"}, {"formula": "Cm10S19", "space_group": "P4_2/n", "share_of_atoms": 0.403, "formation_energy_eV_per_atom": -2.013, "structure_is_by_analogy": true}, {"formula": "RbCmS2", "space_group": "R-3m", "share_of_atoms": 0.111, "formation_energy_eV_per_atom": -2.06, "structure_is_by_analogy": true}], "energy_above_that_mixture_meV_per_atom": 2}, "notes_on_the_results": {"notes": ["Through its 8 S, Cm shares edges with 4 Cm. That count leaves out Rb.", "The formation energy is relative to bcc Rb, antiferromagnetic distorted double hcp Cm and orthorhombic S₈.", "The relaxed crystal is itself among the listed phases, one built by analogy with a form of RbGdTe₄.", "The band gap is indirect, from Γ to a point near k = (0.29, 0.29, 0). The least direct gap lies at Γ. Here k is in the reciprocal axes of the conventional cell."]}, "run_times": {"relaxation_and_ground_state": ["r²SCAN+rVV10 single point, 8 runs (spin-polarised): from 27 s (12 atoms, 36 k-points, light settings) to 63 s (24 atoms, 16 k-points, light settings) on 4 vCPUs (Intel Xeon), summing to 6.2 min.", "r²SCAN+rVV10 single point, 4 runs (spin-polarised): from 9 s (24 atoms, 16 k-points, light settings) to 40 s (12 atoms, 150 k-points) on 16 vCPUs, summing to 94 s.", "r²SCAN+rVV10 relaxation (12 atoms, 36 k-points, spin-polarised, 5 steps): 44 s on 16 vCPUs (Intel Xeon).", "r²SCAN+rVV10 single point with band energies, 2 runs (12 atoms, 150 k-points, spin-polarised): 47 s (bands at 18 k-points) and 70 s (bands at 65 k-points) on 16 vCPUs (Intel Xeon).", "r²SCAN+rVV10 single point with band energies (12 atoms, 36 k-points, bands at 12 k-points, spin-polarised): 81 s on 4 vCPUs (Intel Xeon).", "r²SCAN+rVV10+SOC single point with band energies (12 atoms, 36 k-points, bands at 12 k-points): 77 s on 16 vCPUs (Intel Xeon).", "Together these used 2.0 vCPU-hours."]}}